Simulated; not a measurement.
{"formula": "CsUF6", "space_group": "R-3", "property": "magnetic ground state among collinear orders", "method": {"name": "r²SCAN+U (U = 1 eV on uranium)", "program": "dft", "known_error": "On oxides and halides of Ce and uranium we have tested it on only two measured magnets, which are too few to give its error."}, "notes": ["The moments are spins alone, and a site's is that within a sphere whose radius is about 0.4 of its atom's shortest bond.", "The values with spin–orbit coupling rest on a further run, with no atom moved and the spins started along c. All the others leave it out.", "The moments on uranium are the spins alone, without the orbital moment, which opposes the spin and is usually as large or larger. The real moments on uranium, and their order, may be quite different, or they may vanish.", "In our tests on UO₂, CeO₂ and CeF₃, the gap in r²SCAN+U was about 1 to 3 eV too narrow (against the measured gaps in Chen and Kaltsoyannis, J. Phys. Chem. C 126, 11426, 2022; Lukens et al., Chemical Science, 2023; and Itoh et al., Journal of Luminescence, 2009).", "With spin–orbit coupling a gap in r²SCAN+U is usually too narrow, so it needn't be nearer the real one than the gap without."], "caution": "Some of these results are doubtful; see the notes after them.", "values": {"magnetic_order": "ferromagnetic", "kind_of_order_is_decided_in_this_method": false, "net_moment_μB_per_formula_unit": 1.0, "magnetisation_T": 0.076, "site_moments_μB": {"U": 0.88}, "with_spin_orbit": {"sizes_of_spin_moments_μB": {"U": 0.82}, "net_spin_moment_μB_per_formula_unit": 0.94}, "without_it_on_the_same_k_points": {"sizes_of_spin_moments_μB": {"U": 0.88}, "net_spin_moment_μB_per_formula_unit": 1.0}, "list_of_orders": [{"order": "parallel spins", "energy_meV_per_magnetic_atom": 0}, {"order": "spins opposed in 1/3 of the U–U pairs at 5.39 Å", "energy_meV_per_magnetic_atom": 0.0}, {"order": "spins opposed in half of the U–U pairs at 5.39 Å", "energy_meV_per_magnetic_atom": 0.0}, {"order": "spins opposed in 2/3 of the U–U pairs at 5.39 Å", "energy_meV_per_magnetic_atom": 0.1}, {"order": "spins opposed in all of the U–U pairs at 5.39 Å", "energy_meV_per_magnetic_atom": 0.1}]}, "structure": {"cell": {"a": 8.018, "c": 8.304}, "sites": [["Cs", "3a", 0, 0, 0], ["U", "3b", 0, 0, 0.5], ["F", "18f", 0.0462, 0.2268, 0.6506]], "relaxed_in": "r²SCAN+U (U = 1 eV on uranium)", "starting_structure": "a measured one from the Crystallography Open Database"}, "ground_state": {"method": "r²SCAN+U", "program": "dft", "energy_above_hull_meV_per_atom": 0}, "notes_on_the_results": {"notes": ["By their coarse meshes of k-points, the list's energies can be several meV off.", "The lowest orders that were compared lie within 1 meV per magnetic atom of each other, so in this method the crystal would order only below about 10 K, if at all, unless other pairs of spins couple more strongly.", "The magnetic order is undecided, since the lowest states are too close to rank with confidence. One of them has opposed spins and no net moment, and the values are for another.", "This is the lowest state found from six collinear starts. The list's distances and energies, per U, are from rougher runs with fewer k-points, on the structure relaxed from parallel spins. With the full k-points, and relaxed only where that promised a gain, the best other state lies within 0.1 meV per U of it. The list leaves out the state without moments, which lies at +898.", "The electrons with a U may settle in several states, and this is the lowest that a search found in this cell."]}}